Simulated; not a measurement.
{"formula": "ZnRuO4", "space_group": "P2/c", "property": "barrier to an ion's migration", "of": {"ion": "O", "charge": -2, "mechanism": "vacancy", "path": "the easiest that leads in all three directions"}, "method": {"name": "r²SCAN in a supercell, on paths from nudged elastic bands in the learned potential PET-OMat", "program": "The DFT code, with UPET 0.3.1 and ASE 3.30 for the paths", "known_error": "For doubly charged ions in magnets we have compared only two barriers with measurements, and r²SCAN+U was within the measured range for Co in CoO, and 0.4 eV above it for Ni in NiO, where half of that came from a saddle that ended in a higher electronic state."}, "notes": ["The barrier is the least energy, above the lowest form of one isolated vacancy, at which the hops that were found join into one network in three directions. The energy to make the vacancy, its binding to other defects, and zero-point motion are left out.", "The potential's own figures come from structures that the learned potential PET-OMat relaxed and DFT didn't. The potential was trained on PBE, and has no notion of charge.", "An element's sites are numbered in the order in which the structure lists them.", "The search follows a limited number of forms and hops, and can miss a lower path.", "Fixed settings of the search for hops, unless a run says otherwise: BFGS relaxes the defect's forms to 0.015 eV/Å or for 150 steps, whichever comes first. Each hop is first relaxed halfway along, in up to 5 of the roomiest ways past the atoms in between. Only hops that may bear on a barrier, and a few more, get a band, by one of those ways. Another way gets one only if its middle lies below that band's top, so a lower way can be missed. A band starts with 5 to 9 images between its ends, and has springs of 1 eV/Å² and the improved tangent. FIRE moves it to 0.3 eV/Å or for 25 steps, and then, with its top image climbing and looser limits for the others, to 0.04 eV/Å or for 80 steps. A band that passes a resting place is split there. A top image that hasn't settled is then moved on its own, by BFGS. A hop is given up if its ends relax to other places, if over 0.12 eV/Å is left on its top image, or if an atom jumps over 2.2 Å between images. In a larger cell BFGS relaxes each form and saddle to 0.01 eV/Å or for 110 steps, with a saddle kept from moving along its unstable mode, or along its band if none is found. It counts as lost there if its fastest atom's distance to one of its 4 nearest neighbours changes by over 0.3 Å. Any band still running 120 minutes into the search is stopped, and so is any relaxation at 180 minutes.", "Fixed settings of the denser bands in PET-OMat: up to 12 hops that still have no saddle, and may decide the easiest path or the barrier that was asked for, get such bands from two starts, and keep the lower. Those have 7 to 35 images between their ends, whatever number the run has set, and springs of 5 eV/Å². FIRE moves them whole for up to 250 steps, and only then do their top images climb, by BFGS. They are given up 220 minutes into the search, and in this potential the search's other two limits on time are 180 minutes longer than usual.", "Fixed settings of DFT's correction of a hop: it takes up to 10 quasi-Newton steps, which start from the potential's force constants and move no atom over 0.2 Å. They end once the next is predicted to change the energy by under 0.02 eV, or 0.06 after the last that is allowed, and that change is added. A saddle whose first forces reach 0.15 eV/Å (rms) is also tested by a step off it, if any step is left.", "The remaining notes are on the crystal's structure and ground state.", "r²SCAN can choose the wrong magnetic order, or give one to a crystal that really has none."], "caution": "Some of these results are doubtful; see the notes after them.", "structure": {"cell": {"a": 4.575, "b": 5.546, "c": 5.027, "beta": 92.31}, "sites": [["Zn", "2e", 0, 0.1709, 0.25], ["Ru", "2f", 0.5, 0.6625, 0.25], ["O", "4g", 0.2374, 0.1314, 0.6033], ["O", "4g", 0.2838, 0.3869, 0.0706]], "relaxed_in": "r²SCAN", "starting_structure": "a calculated one from the Open Quantum Materials Database"}, "values": {"barrier_in_all_three_directions_eV": 1.54, "hops_calculated_in_DFT": [{"between": "O2 and O2", "length_Å": 2.47, "saddle_above_the_lowest_form_eV": 0.6}, {"between": "O1 and O1", "length_Å": 2.67, "direction": "in the ac plane", "saddle_above_the_lowest_form_eV": 1.4}, {"between": "O1 and O1", "length_Å": 2.91, "direction": "along ⟨012⟩", "saddle_above_the_lowest_form_eV": 1.54}, {"between": "O1 and O1", "length_Å": 3.03, "saddle_above_the_lowest_form_eV": 1.86}], "energy_above_the_lowest_form_eV": {"O1": 0.0, "O2": 0.23}, "neighbours_of_the_moving_ion": {"at_the_limiting_saddle": "2 Zn at 1.93 to 2.21 Å and 1 Ru at 2.11 Å", "nearest_other_atom_there": "O at 2.43 Å", "nearest_Zn_there_had_they_not_moved": "1.84 to 2.30 Å", "nearest_Zn_when_it_is_on_its_lattice_site": "2 at 2.06 to 2.14 Å"}, "by_the_learned_potential_alone": {"barrier_in_all_three_directions_without_size_correction_eV": 1.29, "energies_along_the_limiting_hop_without_size_correction_eV": [0.0, 0.41, 1.29, 1.11, 0.78, 0.34, 0.01], "limiting_hop_bows_by_Å": 0.3}}, "ground_state": {"method": "r²SCAN", "program": "dft", "energy_above_hull_meV_per_atom": 45, "magnetic_order": "antiferromagnetic"}, "notes_on_the_results": {"notes": ["The supercell has 96 atoms and repeats every 10.7 Å, with the crystal's lattice held. The vacancy is made by removing O²⁻, against a uniform background charge, so no polaron goes with it. The crystal's gap is too narrow to tell whether the vacancy keeps that charge, or passes some of it to the bands.", "As the potential relaxes it in this supercell, without DFT, the vacancy is lowest at O1. It is 0.49 eV higher at O2.", "The path also needs 1 other kind of hop, with a lower saddle, which this calculation left to the potential.", "The barrier isn't corrected for the strain between the defect and its periodic copies, which is often worth 0.1 eV. The potential's correction, from a cell of 288 atoms (13.3 Å), wasn't applied, since the potential misses r²SCAN's energy for a form or saddle here by over 0.2 eV. The potential's own barrier is about the same in both cells, at 1.29 and 1.26 eV. By a sum over point charges, the charge's interaction with its copies makes the barrier too high by about 0.4 eV divided by the static permittivity, which wasn't calculated.", "The supercell's net moment is 0.0 μB with the vacancy at rest, and 0.7 at the saddle. Each was started from one pattern of spins, and other states of the spins or orbitals, which weren't searched, could shift the barrier.", "On the potential's vacancy and saddle, r²SCAN found forces of 0.30 eV/Å (rms). Relaxing them in r²SCAN moved atoms by up to 0.09 Å. That took 2 steps for the vacancy and 2 steps for the saddle.", "Of 20 candidate hops, the potential has a finished band for 9. With no correction for the cell's size, it has the limiting hop's top at 1.29 eV. The lowest hops that this calculation left to the potential are one from O1 to O1, of 2.77 Å along [201], with its top at 0.22 eV; one from O1 to O2, of 2.69 Å, at 0.77 eV; one from O1 to O2, of 2.74 Å, at 0.98 eV. Those with no finished band include one from O2 to O2, of 2.81 Å along ⟨012⟩, whose roughly relaxed middle lies at 1.57 eV.", "The easiest path, which crosses the crystal along c, takes 0.60 eV, by a calculation that rests partly on structures which only the potential relaxed.", "To the potential this lattice is squeezed, with a mean pressure of 4.8 GPa, which can shift its own values. PET-OMat takes no spins as input, and learned mostly from parallel ones.", "In the supercell the potential has 0.97 eV for the saddle that limits its own easiest path, and on the same structures, with no atom moved, a second potential, MACE-MPA-0, has 0.41 eV.", "The remaining notes are on the crystal's structure and ground state.", "In its magnetic order, a distortion strains the crystal by up to 0.2% and shifts atoms by up to 0.01 Å, which is averaged out in the structure that is given.", "Without a U, the gap in r²SCAN of a compound with moments on an open d shell can be several times too narrow.", "The ground state leaves out spin–orbit coupling, which is strong on Ru, and can change or remove the moments, and with them the order and any gap."]}, "run_times": {"this_property": ["The learned potential PET-OMat, relaxations and nudged elastic bands for a vacancy's hops, then single points of the smaller cell in MACE-MPA-0 (95 atoms, at least 9 paths, minima and saddles relaxed again with 287 atoms): 5.4 min on 16 vCPUs (AMD EPYC).", "The learned potential PET-OMat, finite-difference Hessian to precondition DFT's steps, 6 runs (95 atoms): 50 to 91 s each on 4 vCPUs, summing to 7.0 min.", "r²SCAN single point, 22 runs (95 atoms, 4 k-points, spin-polarised, charged cell): 26 to 47 s each on 16 vCPUs (AMD EPYC), summing to 12 min.", "Together these used 5.1 vCPU-hours."]}}